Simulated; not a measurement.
{"formula": "CoAsO4", "space_group": "I4_1md", "property": "spontaneous polarisation and its reversal", "method": {"name": "r²SCAN+U (U = 2.3 eV on Co), with a search for a non-polar structure from which the Berry phase could be followed, at 0 K", "program": "The DFT code, with our own scripts for that search", "known_error": "In our tests on eight crystals a second program repeated the reference's energy within about 4 meV per atom, but those references all had sound paths to their crystals, and lay less than 200 meV per atom above them."}, "notes": ["The reference was relaxed with its symmetry held, and is given with its own axes, origin and order of sites.", "References were sought only in the crystal's primitive cell. An antipolar order that needs a larger cell wasn't tried, and could lie far lower, even below the crystal.", "The remaining notes are on the crystal's structure and ground state.", "In a compound of low-spin Fe, Co or Ni without moments, the gap in r²SCAN+U can be too wide as well as too narrow."], "caution": "Some of these results are doubtful; see the notes after them.", "structure": {"cell": {"a": 6.149, "c": 5.677}, "sites": [["Co", "4a", 0, 0, 0], ["As", "4a", 0, 0, 0.4877], ["O", "8b", 0, 0.1908, 0.7369], ["O", "8b", 0, 0.1927, 0.2533]], "relaxed_in": "r²SCAN+U (U = 2.3 eV on Co)", "starting_structure": "a calculated one from the Alexandria database"}, "values": {"spontaneous_polarisation_μC_per_cm2": null, "switching_barrier_upper_bound_meV_per_atom": null, "polar_well_depth_upper_bound_meV_per_atom": null, "ideal_switching_field_upper_bound_MV_per_cm": null, "reference_energy_above_the_crystal_meV_per_atom": 552, "reference_structure": {"space_group": "I4_1/amd", "origin_choice": 2, "cell": {"a": 6.255, "c": 6.213}, "sites": [["Co", "4a", 0, 0.75, 0.125], ["As", "4b", 0, 0.25, 0.375], ["O", "16h", 0, 0.0581, 0.1813]]}}, "ground_state": {"method": "r²SCAN+U", "program": "dft", "energy_above_hull_meV_per_atom": 29, "magnetic_order": "none"}, "notes_on_the_results": {"notes": ["No polarisation or barrier is given. The reference is a non-polar structure halfway to the reversed crystal, but it has no gap, or one under 0.15 eV, in r²SCAN+U (whose gaps are usually too narrow). Each atom is taken straight to a nearby place of its kind in the reversed copy, so routes on which a group turns far, and most on which layers slide, aren't tried.", "Another reference, in space group C2/c, lies 795 meV per atom above the crystal. It gives no polarisation, since it has no gap, or one under 0.15 eV, in r²SCAN+U (whose gaps are usually too narrow).", "The reference lies so high that it says little of how firmly the crystal is polar, and no depth is given for the polar well.", "The remaining notes are on the crystal's structure and ground state.", "Learned potentials relaxed some other structures of this formula and put them higher, and DFT didn't calculate them, so one may still be lower."]}, "run_times": {"this_property": ["r²SCAN+U relaxation, 4 runs (12 atoms): from 8 s (192 k-points, 2 steps) to 27 s (96 k-points, 16 steps) on 4 vCPUs (AMD EPYC), summing to 61 s.", "r²SCAN+U relaxation, 3 runs (12 atoms): from 10 s (7×7×7 k-mesh, 6 steps) to 44 s (336 k-points, 8 steps) on 16 vCPUs (Intel Xeon), summing to 66 s.", "r²SCAN+U single point (12 atoms, 7×7×7 k-mesh): 6 s on 4 vCPUs (AMD EPYC).", "r²SCAN+U single point (12 atoms, 768 k-points): 9 s on 16 vCPUs (AMD EPYC).", "r²SCAN+U single point with band energies, 3 runs (12 atoms, 7×7×7 k-mesh): from 7 s (bands at 6 k-points) to 10 s (bands at 96 k-points) on 4 vCPUs (AMD EPYC), summing to 25 s.", "r²SCAN+U single point with Berry-phase polarisation, 12 runs (12 atoms, 8×8×8 k-mesh): 10 to 15 s each on 4 vCPUs (AMD EPYC), summing to 2.3 min.", "Together these used 35 vCPU-minutes."]}}